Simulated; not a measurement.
{"formula": "Fe7Co", "space_group": "P4/mmm", "property": "shifts of the vibrations at Γ with pressure", "method": {"name": "harmonic modes at Γ, from force constants by displacements in r²SCAN, in cells with 2% less and more volume, with the shape and atoms relaxed, in the same magnetic order", "program": "The DFT code, with our own scripts for the modes and their slopes", "known_error": "In our only test on a metal, Sb, the slope was nearly twice the measured one, while in 14 insulators without moments, half of 62 measured slopes, all under 10 cm⁻¹ per GPa, were met within 0.4."}, "notes": ["A Grüneisen parameter is −d ln ν/d ln V, and a slope is that times the frequency over the bulk modulus, both at zero pressure and 0 K.", "In our tests, two codes' Grüneisen parameters differed by up to 0.15 for lines above 170 cm⁻¹, and mostly by up to 0.4 for those from 90 to 150, and none under 90 was compared. For a line near 90 cm⁻¹ that pressure softens fast, they were −5.9 and −4.4.", "In our tests on 20 non-magnetic metals in r²SCAN, 1.5 times the k-points along each axis changed the highest line's Grüneisen parameter by 3% or less in 18, and by 10 and 14% in the other two.", "The k-points can move a metal's low modes far: in our tests a denser mesh raised one by half in one metal, and made a large imaginary one real in another.", "The remaining notes are on the crystal's structure and ground state.", "r²SCAN puts the magnetic metals Cr, Fe and Co too low in energy beside many of their compounds, so one that has been made can seem unstable, most of all where that element is among its competing phases.", "r²SCAN can give a metal moments that are too large, or that the real one lacks, and can choose the wrong order."], "caution": "Some of these results are doubtful; see the notes after them.", "structure": {"cell": {"a": 4.017, "c": 5.747}, "sites": [["Fe", "1a", 0, 0, 0], ["Fe", "1b", 0, 0, 0.5], ["Fe", "1c", 0.5, 0.5, 0], ["Fe", "4i", 0, 0.5, 0.2544], ["Co", "1d", 0.5, 0.5, 0.5]], "relaxed_in": "r²SCAN", "starting_structure": "a calculated one from the Alexandria database"}, "values": {"highest_mode_slope_cm-1_per_GPa": 3.4, "highest_mode_gruneisen_parameter": 1.99, "least_gruneisen_parameter_of_modes_from_50_cm-1": 1.21, "modes": [{"frequency_cm-1": 170, "symmetry": "Eu", "allowed_in": "infrared", "gruneisen_parameter": 1.6, "slope_cm-1_per_GPa": 1.5, "kinetic_energy_and_motion": "Fe 94%"}, {"frequency_cm-1": 199, "symmetry": "Eg", "allowed_in": "Raman", "gruneisen_parameter": 2.17, "slope_cm-1_per_GPa": 2.4, "kinetic_energy_and_motion": "Fe 100%"}, {"frequency_cm-1": 201, "symmetry": "Eu", "allowed_in": "infrared", "gruneisen_parameter": 1.74, "slope_cm-1_per_GPa": 1.9, "kinetic_energy_and_motion": "Fe 68%, Co 32%"}, {"frequency_cm-1": 234, "symmetry": "B2u", "allowed_in": "neither Raman nor infrared", "gruneisen_parameter": 1.21, "slope_cm-1_per_GPa": 1.6, "kinetic_energy_and_motion": "Fe 100%"}, {"frequency_cm-1": 234, "symmetry": "A2u", "allowed_in": "infrared", "gruneisen_parameter": 1.3, "slope_cm-1_per_GPa": 1.7, "kinetic_energy_and_motion": "Fe 52%, Co 48%"}, {"frequency_cm-1": 243, "symmetry": "A2u", "allowed_in": "infrared", "gruneisen_parameter": 1.92, "slope_cm-1_per_GPa": 2.6, "kinetic_energy_and_motion": "Fe 93%"}, {"frequency_cm-1": 245, "symmetry": "B1g", "allowed_in": "Raman", "gruneisen_parameter": 2.0, "slope_cm-1_per_GPa": 2.7, "kinetic_energy_and_motion": "Fe 100%"}, {"frequency_cm-1": 245, "symmetry": "Eu", "allowed_in": "infrared", "gruneisen_parameter": 1.92, "slope_cm-1_per_GPa": 2.6, "kinetic_energy_and_motion": "Fe 72%, Co 28%"}, {"frequency_cm-1": 248, "symmetry": "Eg", "allowed_in": "Raman", "gruneisen_parameter": 1.89, "slope_cm-1_per_GPa": 2.6, "kinetic_energy_and_motion": "Fe 100%"}, {"frequency_cm-1": 260, "symmetry": "A1g", "allowed_in": "Raman", "gruneisen_parameter": 2.02, "slope_cm-1_per_GPa": 2.9, "kinetic_energy_and_motion": "Fe 100%"}, {"frequency_cm-1": 262, "symmetry": "A2u", "allowed_in": "infrared", "gruneisen_parameter": 1.81, "slope_cm-1_per_GPa": 2.6, "kinetic_energy_and_motion": "Fe 72%, Co 28%"}, {"frequency_cm-1": 294, "symmetry": "Eu", "allowed_in": "infrared", "gruneisen_parameter": 2.02, "slope_cm-1_per_GPa": 3.3, "kinetic_energy_and_motion": "Fe 81%, Co 19%"}, {"frequency_cm-1": 309, "symmetry": "A2u", "allowed_in": "infrared", "gruneisen_parameter": 1.56, "slope_cm-1_per_GPa": 2.7, "kinetic_energy_and_motion": "Fe 96%"}, {"frequency_cm-1": 311, "symmetry": "Eu", "allowed_in": "infrared", "gruneisen_parameter": 1.99, "slope_cm-1_per_GPa": 3.4, "kinetic_energy_and_motion": "Fe 98%"}], "bulk_modulus_GPa": 180, "percent_change_of_axes_for_1_percent_of_volume": {"a": 0.32, "c": 0.37}}, "ground_state": {"method": "r²SCAN", "program": "dft", "energy_above_hull_meV_per_atom": 7, "magnetic_order": "ferromagnetic"}, "notes_on_the_results": {"notes": ["If it's really a metal, free electrons largely hide the infrared lines.", "A separate calculation of its harmonic spectrum, by frozen waves, found no imaginary mode at its own wavevectors."]}, "run_times": {"this_property": ["r²SCAN relaxation in a fixed cell, 7 runs (8 atoms, 864 k-points, spin-polarised): from 12 s (1 step) to 23 s (3 steps) on 16 vCPUs (AMD EPYC), summing to 1.9 min.", "r²SCAN finite-difference Γ-point phonons with their ground state, 3 runs (8 atoms, 864 k-points, spin-polarised): 5.2 to 6.3 min each on 16 vCPUs (Intel Xeon), summing to 17 min.", "Together these used 5.0 vCPU-hours."]}}